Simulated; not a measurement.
{"formula": "Fe2RuSi", "space_group": "Pmmm", "property": "relaxed structure and formation energy", "method": {"name": "r²SCAN", "program": "dft", "known_error": "On magnetic metals in our tests, it missed measured formation enthalpies by 0.08 eV per atom and volumes by 2% on average. Its competing phases and elements may have used any of our builds. Put on one zero, their energies agreed within 0.13 meV per atom in nine of ten, but about one magnetic run in fifty ended in another state."}, "notes": ["A learned potential took the relaxation's first steps, and DFT finished it. No distortion of lower symmetry was looked for, except any that an order of spins or orbitals brings, so the crystal may be unstable against one.", "The hull is built from a list of measured and predicted phases of these elements, in the same method. Most of those were relaxed by a learned potential and then loosely by DFT, which in a few left the potential's cell as it was.", "In our tests the cohesive energies of 22 transition metals missed by 0.4 eV per atom on average, and a compound carries its elements' errors in proportion.", "The states at the Fermi level are averaged over about 0.1 eV.", "A label such as Fe1 counts that element's sites, in the structure's order.", "The formation energy is relative to ferromagnetic bcc Fe, hcp Ru and diamond Si.", "r²SCAN puts the magnetic metals Cr, Fe and Co too low in energy beside many of their compounds, so one that has been made can seem unstable, most of all where that element is among its competing phases. In our tests, the formation energies of CoSb, Co₂P, Zr₂Co, HfCo₂, FeGe, FeSi and Cr₃Si lay about 0.1 to 0.2 eV per atom above measured ones, but those of Pt's alloys with Cr or Fe (CrPt₃, FePt, FePt₃ and Fe₃Pt) lay about as far below.", "r²SCAN can give a metal moments that are too large, or that the real one lacks, and can choose the wrong order."], "values": {"formation_energy_eV_per_atom": -0.276, "energy_above_hull_meV_per_atom": 72, "cohesive_energy_eV_per_atom": 5.35, "band_gap_eV": 0.0, "states_at_fermi_level_per_eV_per_atom": 0.42, "unenhanced_sommerfeld_coefficient_mJ_per_K2_per_mol_of_atoms": 0.99, "density_g_per_cm3": 8.27, "volume_Å3_per_atom": 12.09, "magnetic_order": "antiferromagnetic", "kind_of_order_is_decided_in_this_method": true, "net_moment_μB_per_formula_unit": 0.0, "dimensions_of_bonding": 3, "is_polar": false, "nearest_neighbours_Å": {"Fe–Fe": 2.46, "Ru–Si": 2.46}, "neighbours": {"Fe1": "6 Fe (4 at 2.46 and 2 at 2.93 Å), 4 Ru at 2.55 Å and 4 Si at 2.88 Å", "Fe2": "6 Fe (4 at 2.46 and 2 at 2.93 Å), 4 Si at 2.55 Å and 4 Ru at 2.88 Å", "Ru": "4 Si at 2.46 Å, 8 Fe (4 at 2.55 and 4 at 2.88 Å) and 2 Ru at 2.93 Å", "Si": "4 Ru at 2.46 Å, 8 Fe (4 at 2.55 and 4 at 2.88 Å) and 2 Si at 2.93 Å"}, "lowest_mixture_of_other_formulas": [{"formula": "FeRu4Si3", "space_group": "Im-3m", "share_of_atoms": 0.5, "formation_energy_eV_per_atom": -0.571, "structure_is_from": "our own calculations"}, {"formula": "Fe13Si2", "space_group": "C2/m", "share_of_atoms": 0.312, "formation_energy_eV_per_atom": -0.133, "structure_is_by_analogy": true}, {"formula": "Fe8Si", "space_group": "C2/m", "share_of_atoms": 0.188, "formation_energy_eV_per_atom": -0.115, "structure_is_from": "our own calculations"}], "energy_above_that_mixture_meV_per_atom": 72}, "measured": ["Measured on Fe2RuSi (Fm-3m): saturation moment per atom 1.218 μB (saturation magnetization at 5 K)."], "structure": {"cell": {"a": 2.926, "b": 3.965, "c": 4.169}, "sites": [["Fe", "1a", 0, 0, 0], ["Fe", "1f", 0.5, 0.5, 0], ["Ru", "1d", 0.5, 0, 0.5], ["Si", "1g", 0, 0.5, 0.5]], "relaxed_in": "r²SCAN", "before_relaxation": {"source": "a calculated one from the Alexandria database", "space_group": "Pmmm", "cell": {"a": 2.91, "b": 3.999, "c": 4.151}, "sites": [["Fe", "1a", 0, 0, 0], ["Fe", "1f", 0.5, 0.5, 0], ["Ru", "1d", 0.5, 0, 0.5], ["Si", "1g", 0, 0.5, 0.5]]}}, "notes_on_the_results": {"notes": ["Another structure of this formula, one built by analogy in space group F-43m, lies 39 meV per atom below the crystal. That structure has a formation energy of −0.316 eV per atom and 11.9 Å³ per atom, and is listed with 4 atoms in its primitive cell. On its own mesh of k-points, that structure's gap is zero in r²SCAN."]}, "run_times": {"relaxation_and_ground_state": ["The learned potential PET-OMat, first guess at the structure, which DFT may not use (4 atoms): 7 s on 4 vCPUs (AMD EPYC).", "r²SCAN single point, 16 runs: from 4 s (4 atoms, 648 k-points, light settings) to 14 s (8 atoms, 336 k-points, spin-polarised, light settings) on 4 vCPUs (Intel Xeon), summing to 2.4 min.", "r²SCAN single point, 2 runs (spin-polarised): 11 s (16 atoms, 196 k-points, light settings) and 14 s (8 atoms, 864 k-points) on 16 vCPUs.", "r²SCAN relaxation, 5 runs (spin-polarised): from 8 s (4 atoms, 784 k-points, 6 steps) to 24 s (4 atoms, 4,224 k-points, 7 steps) on 16 vCPUs (Intel Xeon), summing to 69 s.", "r²SCAN single point with band energies (8 atoms, 864 k-points, bands at 390 k-points, spin-polarised): 17 s on 16 vCPUs (Intel Xeon).", "Together these used 40 vCPU-minutes."]}}